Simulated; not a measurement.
{"formula": "Ti2Ir2Sn", "space_group": "P4/mbm", "property": "relaxed structure and formation energy", "method": {"name": "r²SCAN", "program": "our DFT code", "known_error": "On alloys and other crystals with few anions or none in our tests, it missed measured formation enthalpies by 0.05 eV per atom and volumes by 1.5% on average. Its competing phases and elements may have used any of our builds. Put on one zero, their energies agreed within 0.13 meV per atom in nine of ten, but about one magnetic run in fifty ended in another state."}, "notes": ["A learned potential took the relaxation's first steps, and DFT finished it. No distortion of lower symmetry was looked for, except any that an order of spins or orbitals brings, so the crystal may be unstable against one.", "The values with spin–orbit coupling rest on a further run, with no atom moved. All the others leave it out. In our tests on six compounds, our DFT code and VASP differed by 0.01 eV per atom on average in the coupling's effect on the formation energy.", "The hull is built from a list of measured and predicted phases of these elements, in the same method. Most of those were relaxed by a learned potential and then loosely by DFT, which in a few left the potential's cell as it was.", "In our tests the cohesive energies of 22 transition metals missed by 0.4 eV per atom on average, and a compound carries its elements' errors in proportion.", "The states at the Fermi level are averaged over about 0.1 eV.", "The formation energy is relative to ω-Ti (lower in r²SCAN than its usual form), fcc Ir and grey Sn.", "Our list of phases has no other structure of this formula, so none was compared.", "r²SCAN puts grey tin, the reference for Sn, about 0.1 eV per atom too far below white tin, the metal (against the real difference in Mehl et al., arXiv:2010.07168). So a metal's formation energy can be about 0.1 eV too high for each Sn atom, as our fit to measured intermetallics also finds, with a wide scatter. That changes its energy above the hull only where elemental Sn is a competing phase."], "values": {"formation_energy_eV_per_atom": -0.756, "energy_above_hull_meV_per_atom": 62, "cohesive_energy_eV_per_atom": 6.13, "band_gap_eV": 0.0, "states_at_fermi_level_per_eV_per_atom": 0.17, "unenhanced_sommerfeld_coefficient_mJ_per_K2_per_mol_of_atoms": 0.41, "density_g_per_cm3": 12.0, "volume_Å3_per_atom": 16.58, "magnetic_order": "none", "formation_energy_with_spin_orbit_eV_per_atom": -0.746, "band_gap_with_spin_orbit_eV": 0.0, "states_at_fermi_level_with_spin_orbit_per_eV_per_atom": 0.19, "dimensions_of_bonding": 3, "is_polar": false, "nearest_neighbours_Å": {"Ti–Ir": 2.65, "Ir–Sn": 2.91}, "neighbours": {"Ti": "6 Ir at 2.65 Å, 3 Ti (2 at 2.98 and 1 at 3.37 Å) and 4 Sn at 3.18 Å", "Ir": "6 Ti at 2.65 Å, 3 Ir (1 at 2.80 and 2 at 2.98 Å) and 2 Sn at 2.91 Å", "Sn": "4 Ir at 2.91 Å, 2 Sn at 2.98 Å and 8 Ti at 3.18 Å"}, "lowest_mixture_of_other_formulas": [{"formula": "TiIrSn", "space_group": "Cm", "share_of_atoms": 0.6, "formation_energy_eV_per_atom": -0.726, "structure_is_by_analogy": true}, {"formula": "TiIr", "space_group": "Cmmm", "share_of_atoms": 0.4, "formation_energy_eV_per_atom": -0.957, "structure_is_from": "OQMD"}], "energy_above_that_mixture_meV_per_atom": 62}, "structure": {"cell": {"a": 7.463, "c": 2.976}, "sites": [["Ti", "4g", 0.1596, 0.6596, 0], ["Ir", "4h", 0.3673, 0.8673, 0.5], ["Sn", "2b", 0, 0, 0.5]], "relaxed_in": "r²SCAN", "before_relaxation": {"source": "a calculated one from the Open Quantum Materials Database", "space_group": "P4/mbm", "cell": {"a": 7.503, "c": 2.984}, "sites": [["Ti", "4g", 0.1597, 0.6597, 0], ["Ir", "4h", 0.3676, 0.8676, 0.5], ["Sn", "2b", 0, 0, 0.5]]}}, "notes_on_the_results": {"notes": ["The relaxed crystal is itself among the listed phases, one from OQMD.", "No lower state came from starting with parallel spins.", "Its electrons could fill whole bands, but these overlap the next by at least 0.95 eV."]}, "run_times": {"relaxation_and_ground_state": ["The learned potential PET-MAD, first guess at the structure, which DFT may not use (10 atoms): 12 s on 4 vCPUs (AMD EPYC).", "Our DFT code, r²SCAN single point, 5 runs (10 atoms): from 11 s (192 k-points, light settings) to 17 s (192 k-points, spin-polarised, light settings) on 4 vCPUs (AMD EPYC), summing to 74 s.", "Our DFT code, r²SCAN relaxation (10 atoms, 224 k-points, 6 steps): 24 s on 4 vCPUs (AMD EPYC).", "Our DFT code, r²SCAN single point with band energies (10 atoms, 256 k-points, bands at 158 k-points): 11 s on 16 vCPUs (AMD EPYC).", "Our DFT code, r²SCAN single point with density of states (10 atoms, 108 k-points, 864-point k-mesh for the density of states): 16 s on 4 vCPUs (AMD EPYC).", "Our DFT code, r²SCAN+SOC single point with density of states (10 atoms, 108 k-points, 864-point k-mesh for the density of states): 15 s on 16 vCPUs (AMD EPYC).", "Together these used 15 vCPU-minutes."]}}